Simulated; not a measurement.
{"formula": "MgZn6V12O24", "space_group": "P1", "property": "relaxed structure and formation energy", "method": {"name": "r²SCAN+U (U = 1 eV on V)", "program": "dft", "known_error": "On oxides and halides with a U in our tests, it missed measured formation enthalpies by 0.03 eV per atom and volumes by 1% on average. Its competing phases and elements may have used any of our builds. Put on one zero, their energies agreed within 0.13 meV per atom in nine of ten, but about one magnetic run in fifty ended in another state."}, "notes": ["DFT took every step of the relaxation. No distortion of lower symmetry was looked for, except any that an order of spins or orbitals brings, so the crystal may be unstable against one.", "The hull is built from a list of measured and predicted phases of these elements, in the same method. Most of those were relaxed by a learned potential and then loosely by DFT, which in a few left the potential's cell as it was.", "The energies of the metals with a U, and of O₂, F₂ and Cl₂, each have a shift that is fitted to measured formation enthalpies.", "A label such as Zn1 counts that element's sites, in the structure's order.", "The formation energy is relative to hcp Mg, hcp Zn, V's fitted energy and O₂'s fitted energy.", "Its gap is called direct or indirect in the zone of the magnetic cell, which is twice as large as the crystal's primitive cell and folds its bands.", "In our tests on oxides, the gap in r²SCAN with a U missed measured ones by 0.5 eV on average, and was about as often too wide as too narrow.", "r²SCAN+U can choose the wrong magnetic order, or give one to a crystal that really has none."], "caution": "Some of these results are doubtful; see the notes after them.", "structure": {"cell": {"a": 5.9, "b": 5.975, "c": 15.02, "alpha": 95.22, "beta": 89.67, "gamma": 119.72}, "sites": [["Mg", "1a", -0.0469, -0.0853, 0.0142], ["Zn", "1a", 0.219, 0.4445, 0.705], ["Zn", "1a", 0.4936, 0.003, 0.3714], ["Zn", "1a", 0.5365, 0.0867, 0.6203], ["Zn", "1a", 0.5913, 0.1885, 0.9759], ["Zn", "1a", 0.7901, 0.5831, 0.1373], ["Zn", "1a", 0.8114, 0.6455, 0.306], ["V", "1a", 0.0158, 0.0476, 0.4983], ["V", "1a", 0.0198, 0.5441, 0.4998], ["V", "1a", 0.1553, 0.3276, 0.3327], ["V", "1a", 0.2407, 0.9865, 0.8222], ["V", "1a", 0.2659, 0.542, 0.9791], ["V", "1a", 0.289, 0.103, 0.1698], ["V", "1a", 0.3003, 0.615, 0.1634], ["V", "1a", 0.5125, 0.5452, 0.4997], ["V", "1a", 0.7368, 0.982, 0.823], ["V", "1a", 0.7404, 0.4801, 0.8254], ["V", "1a", 0.809, 0.1086, 0.1708], ["V", "1a", 0.8767, 0.7626, 0.6609], ["O", "1a", -0.0118, 0.4679, 0.2443], ["O", "1a", -0.0154, -0.0174, 0.2539], ["O", "1a", 0.037, 0.0937, 0.7413], ["O", "1a", 0.0512, 0.6425, 0.748], ["O", "1a", 0.1237, 0.257, 0.0846], ["O", "1a", 0.1701, 0.898, 0.5759], ["O", "1a", 0.1271, 0.7542, 0.0785], ["O", "1a", 0.1963, 0.4076, 0.5712], ["O", "1a", 0.3151, 0.6554, 0.4159], ["O", "1a", 0.3292, 0.2052, 0.4211], ["O", "1a", 0.4174, 0.3285, 0.9027], ["O", "1a", 0.4319, 0.8536, 0.9024], ["O", "1a", 0.4532, 0.462, 0.2473], ["O", "1a", 0.4766, -0.0414, 0.2396], ["O", "1a", 0.5598, 0.1225, 0.7518], ["O", "1a", 0.5876, 0.6295, 0.745], ["O", "1a", 0.6103, 0.2266, 0.0995], ["O", "1a", 0.6219, 0.7531, 0.0816], ["O", "1a", 0.7028, 0.8886, 0.5728], ["O", "1a", 0.7157, 0.4333, 0.5786], ["O", "1a", 0.8366, 0.683, 0.4311], ["O", "1a", 0.9088, 0.3418, 0.9041], ["O", "1a", 0.8636, 0.1947, 0.4176], ["O", "1a", 0.9183, 0.8431, 0.8902]], "relaxed_in": "r²SCAN+U (U = 1 eV on V)", "before_relaxation": {"source": "a calculated one from the Materials Project", "space_group": "P1", "cell": {"a": 6.06, "b": 6.085, "c": 15.141, "alpha": 92.9, "beta": 90.2, "gamma": 119.52}, "sites": [["Mg", "1a", 0, 0, 0], ["Zn", "1a", 0.2022, 0.4167, 0.7038], ["Zn", "1a", 0.5082, 0.0238, 0.3753], ["Zn", "1a", 0.5262, 0.0676, 0.6194], ["Zn", "1a", 0.5496, 0.1127, 0.9828], ["Zn", "1a", 0.8168, 0.6331, 0.1122], ["Zn", "1a", 0.8309, 0.6672, 0.2984], ["V", "1a", 0.0172, 0.0471, 0.4982], ["V", "1a", 0.0184, 0.5449, 0.4978], ["V", "1a", 0.1716, 0.3483, 0.3323], ["V", "1a", 0.2105, 0.9413, 0.8208], ["V", "1a", 0.246, 0.511, 0.9709], ["V", "1a", 0.3204, 0.1448, 0.1714], ["V", "1a", 0.3282, 0.6598, 0.1655], ["V", "1a", 0.5158, 0.5457, 0.4979], ["V", "1a", 0.7123, 0.9386, 0.8216], ["V", "1a", 0.7136, 0.4338, 0.8295], ["V", "1a", 0.816, 0.1431, 0.1713], ["V", "1a", 0.8606, 0.736, 0.6609], ["O", "1a", 0.0013, 0.4773, 0.2461], ["O", "1a", 0.0051, 0.0132, 0.2483], ["O", "1a", 0.0171, 0.0604, 0.743], ["O", "1a", 0.0291, 0.6068, 0.7481], ["O", "1a", 0.1421, 0.2938, 0.092], ["O", "1a", 0.159, 0.881, 0.578], ["O", "1a", 0.1677, 0.832, 0.0768], ["O", "1a", 0.1835, 0.3861, 0.5693], ["O", "1a", 0.326, 0.6707, 0.4194], ["O", "1a", 0.3375, 0.2194, 0.4195], ["O", "1a", 0.3606, 0.2513, 0.9106], ["O", "1a", 0.4044, 0.8131, 0.8946], ["O", "1a", 0.4689, 0.4772, 0.2483], ["O", "1a", 0.4993, 0.0054, 0.2423], ["O", "1a", 0.545, 0.1025, 0.7533], ["O", "1a", 0.5682, 0.5928, 0.745], ["O", "1a", 0.6344, 0.2809, 0.0983], ["O", "1a", 0.6626, 0.8341, 0.0784], ["O", "1a", 0.6949, 0.8721, 0.5747], ["O", "1a", 0.7064, 0.4182, 0.5743], ["O", "1a", 0.8506, 0.7048, 0.4279], ["O", "1a", 0.8713, 0.274, 0.9093], ["O", "1a", 0.8759, 0.2099, 0.4166], ["O", "1a", 0.8779, 0.7803, 0.8925]]}}, "values": {"formation_energy_eV_per_atom": -2.264, "energy_above_hull_meV_per_atom": 81, "band_gap_eV": 0.9, "gap_is_direct": false, "least_direct_gap_eV": 0.92, "density_g_per_cm3": 5.13, "volume_Å3_per_atom": 10.64, "magnetic_order": "antiferromagnetic", "kind_of_order_is_decided_in_this_method": true, "net_moment_μB_per_formula_unit": 0.0, "dimensions_of_bonding": 3, "is_polar": true, "nearest_neighbours_Å": {"Zn–O": 1.85, "Mg–O": 1.86, "V–O": 1.97}, "neighbours": {"Mg": "4 O at 1.86 to 2.02 Å [MgO₄ tetrahedron, angles 95 to 128°]", "Zn1, Zn2 and Zn3": "4 O at 1.95 to 2.00 Å [ZnO₄ tetrahedron, angles 106 to 113°]", "Zn4": "4 O at 1.85 to 2.00 Å [ZnO₄, with angles of 92 to 124°]", "Zn5": "6 O (3 at 1.88 to 1.98 and 3 at 2.33 to 2.57 Å) and 1 Zn at 2.52 Å [ZnO₆ octahedron, uneven bonds, angles 77 to 110°]", "Zn6": "4 O (1 at 1.87, 2 at 1.99 and 1 at 2.00 Å) and 1 Zn at 2.52 Å [ZnO₄ tetrahedron, angles 101 to 117°]", "V1, V2, V3, V4, V8, V9, V10 and V12": "6 O at 1.97 to 2.12 Å [VO₆ octahedron, angles 82 to 97°]", "V5": "6 O at 2.08 to 2.33 Å and 1 V at 2.76 Å [VO₆ octahedron, uneven bonds, angles 79 to 95°]", "V6 and V11": "6 O at 2.00 to 2.17 Å [VO₆ octahedron, angles 81 to 97°]", "V7": "6 O at 2.02 to 2.10 Å and 1 V at 2.76 Å [VO₆ octahedron, angles 84 to 94°]", "O1, O2 and O13": "2 Zn (1 at 1.99 to 2.00 and 1 at 2.33 to 2.57 Å) and 3 V at 2.04 to 2.12 Å", "O3, O4, O6, O8, O9, O14, O15, O16, O19, O20 and O21": "1 Zn at 1.87 to 2.00 Å and 3 V at 1.98 to 2.08 Å", "O5": "1 Mg at 1.97 Å and 4 V at 2.10 to 2.27 Å", "O7 and O18": "1 Zn at 1.97 to 1.98 Å, 1 Mg at 2.01 to 2.02 Å and 3 V at 2.10 to 2.33 Å", "O10, O11, O12, O22 and O23": "1 Zn at 1.96 to 2.00 Å and 3 V at 2.00 to 2.14 Å", "O17": "2 Zn at 1.85 and 1.88 Å and 2 V at 2.00 Å", "O24": "1 Mg at 1.86 Å and 3 V (1 at 1.97, 1 at 1.98 and 1 at 2.03 Å)"}, "shortest_distances_of_other_pairs_Å": {"Mg–Zn": 2.65, "Mg–V": 2.83, "Zn–V": 2.84}, "lowest_mixture_of_other_formulas": [{"formula": "ZnV2O4", "space_group": "I4_1/a", "share_of_atoms": 0.76, "formation_energy_eV_per_atom": -2.34, "structure_is_from": "the Materials Project"}, {"formula": "Mg3ZnV8O16", "space_group": "C222", "share_of_atoms": 0.217, "formation_energy_eV_per_atom": -2.611, "structure_is_by_analogy": true}, {"formula": "Zn", "share_of_atoms": 0.023}], "energy_above_that_mixture_meV_per_atom": 81}, "notes_on_the_results": {"notes": ["The crystal's relaxation moved far from the starting structure.", "Through its 4 O, Mg shares edges with 1 Zn and 2 V, and corners with 9 V. Through its 4 to 6 O, each Zn shares a face with 0 to 1 Zn, edges with 0 to 1 Mg and 0 to 6 V, and corners with 0 to 1 Zn (Zn–O–Zn 108°) and 5 to 12 V. Through its 6 O, each V shares a face with 0 to 1 V, edges with 0 to 1 Mg, 0 to 2 Zn and 0 to 6 V, and corners with 0 to 3 Mg, 3 to 9 Zn and 0 to 10 V (V–O–V 126 to 139°).", "Started from a learned potential's guess instead, DFT ends with 11 of the 43 atoms over 0.15 Å from the places that are given, by up to 0.95 Å for Mg. That is 159 meV higher for all 43 atoms together, though on another k-mesh.", "No other structure of this formula was found to lie lower.", "Occupations of the d shells' natural orbitals, out of 1 for each spin, with U = 1 eV on V: V1, majority 0.98, 0.96, 0.27, 0.23, 0.15 and minority 0.23, 0.21, 0.11, 0.08, 0.07; V2, majority 0.98, 0.95, 0.27, 0.23, 0.17 and minority 0.23, 0.21, 0.11, 0.08, 0.07; V3, majority 0.98, 0.97, 0.27, 0.22, 0.15 and minority 0.22, 0.20, 0.11, 0.09, 0.07; V4, majority 0.99, 0.96, 0.27, 0.22, 0.16 and minority 0.23, 0.21, 0.11, 0.08 × 2. Other sites are left out.", "The electrons with a U may settle in several states, and this is the lowest that a search found in this cell."]}, "run_times": {"relaxation_and_ground_state": ["The learned potential PET-OMat, first guess at the structure, which DFT may not use (43 atoms): 17 s on 4 vCPUs (Intel Xeon).", "r²SCAN+U single point, 155 runs: from 20 s (43 atoms, 32 k-points, light settings) to 14 min (86 atoms, 64 k-points, spin-polarised) on 16 vCPUs, summing to 6.1 h.", "r²SCAN+U search for the lowest filling of the orbitals, 4 runs (spin-polarised, light settings): from 2.9 min (86 atoms, 4 k-points) to 31 min (43 atoms, 9 k-points) on 16 vCPUs (Intel Xeon), summing to 52 min.", "r²SCAN+U relaxation, 16 runs (spin-polarised): from 3.3 min (43 atoms, 24 k-points, 11 steps) to 33 min (43 atoms, 112 k-points, 16 steps) on 16 vCPUs (Intel Xeon), summing to 4.7 h.", "r²SCAN+U single point (43 atoms, 32 k-points, spin-polarised, light settings): 13 min on 16 vCPUs (Intel Xeon).", "r²SCAN+U single point with band energies, 2 runs (86 atoms, 64 k-points, spin-polarised): 5.8 min (bands at 67 k-points) and 14 min (bands at 123 k-points) on 16 vCPUs (AMD EPYC).", "Together these used 195 vCPU-hours."]}}